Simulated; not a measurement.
{"formula": "ZnH4C4O4", "space_group": "C2/c", "property": "Bader charges", "method": {"name": "r²SCAN, with Bader's analysis of the density", "program": "our DFT code", "known_error": "In our tests on over 100 crystals, our DFT code's and VASP's mean charges of an element differed by 0.01 e in the median, and by about 0.3 e at most, in perchlorates, where our DFT code's match a calculation with all the electrons."}, "notes": ["Sites are numbered by element in the order of the structure's list, and are given only where an element's atoms differ by 0.05 e or more.", "A Bader charge is not an oxidation state: in a salt it's usually smaller, and in an alloy it also counts how the atoms share the space.", "Our own script averages the atoms' charges, and gives any maximum of the density on a bond between two like atoms of a non-metal or metalloid to those atoms.", "The remaining notes are on the crystal's structure and ground state.", "The gap in r²SCAN is typically 20 to 30% too narrow, by our tests."], "structure": {"cell": {"a": 7.09, "b": 6.622, "c": 11.725, "beta": 102.52}, "sites": [["Zn", "4e", 0, 0.0177, 0.25], ["H", "8f", 0.1194, 0.3564, 0.5914], ["H", "8f", 0.2145, 0.4969, 0.4932], ["C", "8f", 0.0985, 0.4966, 0.5412], ["C", "8f", 0.1338, 0.3322, 0.1278], ["O", "8f", 0.0071, 0.1955, 0.1185], ["O", "8f", 0.2133, 0.1728, 0.7929]], "relaxed_in": "r²SCAN", "starting_structure": "a measured one from the Crystallography Open Database"}, "values": {"mean_charges_e": {"Zn": 1.4, "H": 0.07, "C": 0.84, "O": -1.27}, "charges_of_unlike_sites_e": {"C1": 0.01, "C2": 1.68}, "mean_basin_volumes_Å3": {"Zn": 11.2, "H": 6.5, "C": 6.8, "O": 16.9}}, "ground_state": {"method": "r²SCAN", "program": "our DFT code", "energy_above_hull_meV_per_atom": 104, "magnetic_order": "none"}, "run_times": {"this_property": ["Our DFT code, r²SCAN single point with Bader charges (26 atoms, 147 k-points): 12 s on 16 vCPUs (AMD EPYC)."]}}